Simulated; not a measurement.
{"formula": "(H3O)Sc(H5O2)F5·2H2O", "space_group": "Pc", "property": "band gap", "method": {"name": "HSE06, without phonons or spin–orbit coupling, but for the values that name the coupling", "program": "dft"}, "notes": ["Coordinates of k are in the reciprocal axes of the conventional cell."], "values": {"band_gap_eV": 8.29, "gap_type": "indirect", "valence_top_at": "zone-boundary point k = (0.5, 0.5, 0)", "conduction_bottom_at": "Γ", "least_direct_gap_eV": 8.35, "least_direct_gap_at": "Γ", "band_gap_with_spin_orbit_eV": 8.29}, "structure": {"cell": {"a": 7.83, "b": 4.033, "c": 13.546, "beta": 107.16}, "sites": [["Sc", "2a", -0.0005, 0.0027, -0.0011], ["O", "2a", 0.1466, 0.3973, 0.7797], ["O", "2a", 0.4656, 0.3278, 0.168], ["O", "2a", 0.4969, 0.3541, 0.5068], ["O", "2a", 0.5252, 0.3259, 0.8246], ["O", "2a", 0.8453, 0.3969, 0.217], ["H", "2a", 0.1711, 0.2458, 0.7282], ["H", "2a", 0.1707, 0.2644, 0.8438], ["H", "2a", 0.3486, 0.2081, 0.1551], ["H", "2a", 0.3939, 0.2055, 0.4799], ["H", "2a", 0.4731, 0.4569, 0.1049], ["H", "2a", 0.4919, 0.4778, 0.2364], ["H", "2a", 0.5178, 0.4363, 0.8876], ["H", "2a", 0.6031, 0.2114, 0.5283], ["H", "2a", 0.6411, 0.2127, 0.8404], ["H", "2a", 0.8262, 0.2586, 0.1537], ["H", "2a", 0.8281, 0.2436, 0.271], ["H", "2a", 0.9908, 0.4999, 0.2469], ["F", "2a", 0.1811, 0.0068, 0.1398], ["F", "2a", 0.2074, 0.0237, 0.9415], ["F", "2a", 0.7951, 0.0179, 0.0599], ["F", "2a", 0.8259, 0.0024, 0.8575], ["F", "2a", 1.0004, 0.4952, 0.501]], "relaxed_in": "r²SCAN+rVV10", "starting_structure": "a guess, made by putting other elements into another crystal's structure, and relaxing or resizing it with learned potentials"}, "ground_state": {"method": "r²SCAN+rVV10", "program": "dft", "energy_above_hull_meV_per_atom": 0, "band_gap_eV": 6.64, "magnetic_order": "none"}, "notes_on_the_results": {"notes": ["Spin–orbit coupling doesn't change the gap in r²SCAN on this structure, and so is taken not to change HSE06's."], "on_the_method": {"known_error": "In our tests on 19 crystals other than halides to which it gave over 6 eV, HSE06 missed the measured gap, mostly an edge of absorption, by 0.65 eV on average, and was usually too narrow."}}, "run_times": {"this_property": ["HSE06 single point with band energies (46 atoms, 18 k-points, bands at 8 k-points): 33 s on 16 vCPUs (Intel Xeon).", "r²SCAN single point (46 atoms, 24 k-points): 28 s on 4 vCPUs (Intel Xeon).", "r²SCAN single point (46 atoms, 100 k-points): 28 s on 16 vCPUs (Intel Xeon).", "r²SCAN single point with band energies, 2 runs (46 atoms, 24 k-points): 23 s (bands at 32 k-points) and 37 s (bands at 74 k-points) on 16 vCPUs (Intel Xeon).", "r²SCAN+SOC single point with band energies (46 atoms, 24 k-points, with a search for the band edges over many further k-points): 1.9 min on 16 vCPUs (Intel Xeon).", "Together these used 64 vCPU-minutes.", "Of these, the runs added for a study of the band edges with spin–orbit coupling (methods run: r²SCAN, r²SCAN+SOC) used 55 vCPU-minutes.", "A calculation may also rest on runs that weren't added for it."]}}